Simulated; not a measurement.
{"formula": "BaLaCuO2(BO3)", "space_group": "P4bm", "property": "infrared spectrum", "method": {"name": "r²SCAN, from the harmonic vibrations at Γ and the Born charges, with those charges from Berry phases, and with the electronic permittivity in HSE06", "program": "dft", "known_error": "In our tests of r²SCAN on 200 measured infrared and Raman lines of 41 crystals, half of the frequencies were within 1.6% and nine in ten within 7%, soft ones worst, but no intensity was compared with a measurement; none of those tests was on a magnet."}, "notes": ["In our tests HSE06's electronic permittivity was 5% below the measured one in MnO, and 7 to 25% below PBEsol+U's in four oxides.", "By symmetry, the optical modes are 2B1 + 7B2, seen in Raman spectra alone; 8A1 + 15E, seen in both Raman and infrared spectra; and 4A2, seen in neither.", "The lines are at their harmonic, transverse frequencies. Stability away from Γ wasn't calculated. Intensities are areas, averaged over directions and for a mole of the formula as it's written. A relative one has the largest as 100, and is null where symmetry forbids the line. Brackets give the direction of the field that is absorbed. Only the main shares of the kinetic energy are given. A line with no motion named may still stretch bonds.", "The remaining notes are on the crystal's structure and ground state.", "r²SCAN can choose the wrong magnetic order, or give one to a crystal that really has none."], "caution": "Some of these results are doubtful; see the notes after them.", "structure": {"cell": {"a": 5.564, "c": 7.543}, "sites": [["Ba", "2a", 0, 0, 0], ["La", "2a", 0, 0, 0.4951], ["Cu", "2b", 0.5, 0, 0.2656], ["B", "2b", 0.5, 0, 0.7666], ["O", "2b", 0.5, 0, 0.9502], ["O", "4c", 0.1541, 0.6541, 0.6791], ["O", "4c", 0.2519, 0.7519, 0.284]], "relaxed_in": "r²SCAN", "starting_structure": "a measured one from the Crystallography Open Database"}, "values": {"infrared_active_lines": 23, "strongest_line_cm-1": 1244, "its_intensity_km_per_mol": 1610, "total_intensity_km_per_mol": 7333, "highest_polar_longitudinal_frequency_cm-1": 1323, "lines": [{"frequency_cm-1": 68, "symmetry": "A2", "relative_intensity": null, "raman_active": false, "kinetic_energy": "Ba 78%, La 21%"}, {"frequency_cm-1": 70, "symmetry": "E (⊥ c)", "relative_intensity": 2, "raman_active": true, "kinetic_energy": "Ba 44%, O 37%, La 18%"}, {"frequency_cm-1": 92, "symmetry": "E (⊥ c)", "relative_intensity": 0, "raman_active": true, "kinetic_energy": "Ba 52%, O 29%"}, {"frequency_cm-1": 119, "symmetry": "E (⊥ c)", "relative_intensity": 1, "raman_active": true, "kinetic_energy": "Ba 54%, O 36%"}, {"frequency_cm-1": 120, "symmetry": "A1 (∥ c)", "relative_intensity": 14, "raman_active": true, "kinetic_energy": "Ba 59%, Cu 19%, O 19%"}, {"frequency_cm-1": 137, "symmetry": "A2", "relative_intensity": null, "raman_active": false, "kinetic_energy": "La 79%, Ba 21%"}, {"frequency_cm-1": 150, "symmetry": "E (⊥ c)", "relative_intensity": 6, "raman_active": true, "kinetic_energy": "La 53%, Cu 29%, O 16%"}, {"frequency_cm-1": 153, "symmetry": "E (⊥ c)", "relative_intensity": 3, "raman_active": true, "kinetic_energy": "La 59%, Cu 26%"}, {"frequency_cm-1": 159, "symmetry": "B2", "relative_intensity": null, "raman_active": true, "kinetic_energy": "Cu 67%, O 29%"}, {"frequency_cm-1": 160, "symmetry": "A1 (∥ c)", "relative_intensity": 11, "raman_active": true, "kinetic_energy": "Cu 62%, O 25%"}, {"frequency_cm-1": 173, "symmetry": "B1", "relative_intensity": null, "raman_active": true, "kinetic_energy": "O 100%"}, {"frequency_cm-1": 181, "symmetry": "B2", "relative_intensity": null, "raman_active": true, "kinetic_energy": "O 59%, Cu 32%", "motion": "shifts BO₃ groups"}, {"frequency_cm-1": 196, "symmetry": "E (⊥ c)", "relative_intensity": 17, "raman_active": true, "kinetic_energy": "O 81%"}, {"frequency_cm-1": 204, "symmetry": "E (⊥ c)", "relative_intensity": 37, "raman_active": true, "kinetic_energy": "O 76%"}, {"frequency_cm-1": 223, "symmetry": "B1", "relative_intensity": null, "raman_active": true, "kinetic_energy": "O 100%", "motion": "turns BO₃ groups"}, {"frequency_cm-1": 225, "symmetry": "A1 (∥ c)", "relative_intensity": 24, "raman_active": true, "kinetic_energy": "La 58%, O 29%"}, {"frequency_cm-1": 257, "symmetry": "E (⊥ c)", "relative_intensity": 0, "raman_active": true, "kinetic_energy": "O 94%"}, {"frequency_cm-1": 263, "symmetry": "B2", "relative_intensity": null, "raman_active": true, "kinetic_energy": "O 98%"}, {"frequency_cm-1": 276, "symmetry": "E (⊥ c)", "relative_intensity": 0, "raman_active": true, "kinetic_energy": "Cu 70%, O 22%"}, {"frequency_cm-1": 280, "symmetry": "E (⊥ c)", "relative_intensity": 9, "raman_active": true, "kinetic_energy": "O 69%, Cu 17%"}, {"frequency_cm-1": 335, "symmetry": "E (⊥ c)", "relative_intensity": 52, "raman_active": true, "kinetic_energy": "O 84%, Cu 15%"}, {"frequency_cm-1": 348, "symmetry": "A2", "relative_intensity": null, "raman_active": false, "kinetic_energy": "O 100%", "motion": "turns BO₃ groups"}, {"frequency_cm-1": 362, "symmetry": "A1 (∥ c)", "relative_intensity": 4, "raman_active": true, "kinetic_energy": "O 98%", "motion": "stretches Cu–O"}, {"frequency_cm-1": 382, "symmetry": "A1 (∥ c)", "relative_intensity": 12, "raman_active": true, "kinetic_energy": "O 94%"}, {"frequency_cm-1": 475, "symmetry": "A2", "relative_intensity": null, "raman_active": false, "kinetic_energy": "O 100%"}, {"frequency_cm-1": 516, "symmetry": "E (⊥ c)", "relative_intensity": 51, "raman_active": true, "kinetic_energy": "O 89%", "motion": "stretches Cu–O"}, {"frequency_cm-1": 528, "symmetry": "B2", "relative_intensity": null, "raman_active": true, "kinetic_energy": "O 96%", "motion": "stretches Cu–O"}, {"frequency_cm-1": 551, "symmetry": "A1 (∥ c)", "relative_intensity": 0, "raman_active": true, "kinetic_energy": "O 91%", "motion": "bends BO₃ groups"}, {"frequency_cm-1": 562, "symmetry": "B2", "relative_intensity": null, "raman_active": true, "kinetic_energy": "O 93%", "motion": "bends BO₃ groups"}, {"frequency_cm-1": 588, "symmetry": "E (⊥ c)", "relative_intensity": 1, "raman_active": true, "kinetic_energy": "O 90%", "motion": "bends BO₃ groups"}, {"frequency_cm-1": 725, "symmetry": "E (⊥ c)", "relative_intensity": 25, "raman_active": true, "kinetic_energy": "B 79%, O 21%", "motion": "bends BO₃ groups"}, {"frequency_cm-1": 914, "symmetry": "A1 (∥ c)", "relative_intensity": 0, "raman_active": true, "kinetic_energy": "O 100%", "motion": "stretches B–O symmetrically"}, {"frequency_cm-1": 919, "symmetry": "B2", "relative_intensity": null, "raman_active": true, "kinetic_energy": "O 100%", "motion": "stretches B–O symmetrically"}, {"frequency_cm-1": 1200, "symmetry": "B2", "relative_intensity": null, "raman_active": true, "kinetic_energy": "B 74%, O 26%", "motion": "stretches B–O antisymmetrically"}, {"frequency_cm-1": 1238, "symmetry": "E (⊥ c)", "relative_intensity": 85, "raman_active": true, "kinetic_energy": "B 75%, O 25%", "motion": "stretches B–O antisymmetrically"}, {"frequency_cm-1": 1244, "symmetry": "A1 (∥ c)", "relative_intensity": 100, "raman_active": true, "kinetic_energy": "B 74%, O 26%", "motion": "stretches B–O antisymmetrically"}]}, "ground_state": {"method": "r²SCAN", "program": "dft", "energy_above_hull_meV_per_atom": 0, "magnetic_order": "antiferromagnetic"}, "notes_on_the_results": {"notes": ["The second strongest line, at 1238 cm⁻¹, is 85% as strong as the strongest, so a small error could make them change places.", "The Born charges, as means over directions and each element's atoms, are 2.84 for Ba, 4.06 for La, 2.03 for Cu, 2.30 for B and −2.25 for O.", "The remaining notes are on the crystal's structure and ground state.", "Without a U, the gap in r²SCAN of a compound with moments on an open d shell can be several times too narrow."]}, "run_times": {"this_property": ["r²SCAN finite-difference Γ-point phonons with their ground state (18 atoms, 96 k-points, spin-polarised): 28 min on 16 vCPUs (AMD EPYC).", "r²SCAN single point with Berry-phase polarisation, 24 runs (18 atoms, 245 k-points, spin-polarised): 74 s to 3.6 min each on 16 vCPUs (AMD EPYC), summing to 53 min.", "HSE06 single point (18 atoms, 36 k-points, spin-polarised): 50 s on 16 vCPUs (AMD EPYC).", "HSE06 DFPT permittivity and Born charges with their ground state (18 atoms, 36 k-points, spin-polarised): 13 min on 32 vCPUs (AMD EPYC).", "Together these used 29 vCPU-hours."]}}